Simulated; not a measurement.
{"formula": "Cu2HgSiTe4", "space_group": "I-42m", "property": "core-level shift in X-ray photoemission", "of": {"line": "Cu 2p", "reference": "copper, in space group 225"}, "method": {"name": "r²SCAN without spin–orbit coupling, with a core electron taken out of one atom in a supercell of 64 atoms, and the valence electrons relaxed (ΔSCF). Our own script subtracts the reference crystal's result", "program": "VASP 6.6.1, with our DFT code and pydefect 0.10.1 for a charged supercell's images", "known_error": "In our tests on 31 lines of mostly covalent crystals with a gap and no oxygen or halogen, it missed the measured shifts by 0.3 eV on average, usually too high, and by about 0.9 in diamond, AlN and ZnS, while in ionic oxides most shifts were about 1 eV too high."}, "notes": ["The hole leaves the supercell charged. The screening part includes a correction of +0.13 eV for its periodic images, with the electrons' permittivity of 13.4 to 13.7 that our DFT code gives in r²SCAN.", "Counted from the valence band's top, as the known error's measurements of such crystals are too, a shift tells as much of that top as of the atom's charge. Counted from the Fermi level, as most spectra are, the line would lie higher by up to that top's real distance from the conduction band. The top is r²SCAN's, whose error differs between kinds of state, so a small shift between two crystals with unlike tops may be the functional's.", "If the valence band's top is mainly of the p states of Te, spin–orbit coupling would raise it, and the shift with it, by tenths of an eV.", "A positive shift is a higher binding energy than the reference's. The initial-state part is from the level's depth in the ground state, and the screening part is positive where the hole is screened less well than in the reference. Satellites, vibrations and surfaces are left out.", "The level's depth is from the crystal's own cell, and the screening part from two runs of the supercell with the same settings, with the hole and without. There the hole's atom is a species of its own, and the others may have softer PAW files.", "The reference was calculated at its measured structure.", "The remaining notes are on the crystal's structure and ground state.", "The ground state's two gaps alone don't show whether spin–orbit coupling has inverted the bands.", "r²SCAN+rVV10 puts Cu's and Ag's filled d levels too high, so such a compound's gap is typically 0.6 to 1.1 eV too narrow, and can close.", "With spin–orbit coupling a gap in r²SCAN+rVV10 is usually too narrow, unless the bands are inverted, so it needn't be nearer the real one than the gap without."], "values": {"binding_energy_from_the_valence_band_top_eV": 932.73, "binding_energy_shift_eV": 0.03, "initial_state_part_eV": -0.81, "screening_part_eV": 0.84, "counted_from": "the valence band's top", "reference_counted_from": "the Fermi level"}, "structure": {"cell": {"a": 6.116, "c": 11.78}, "sites": [["Cu", "4d", 0, 0.5, 0.25], ["Hg", "2a", 0, 0, 0], ["Si", "2b", 0, 0, 0.5], ["Te", "8i", 0.2295, 0.2295, 0.3646]], "relaxed_in": "r²SCAN+rVV10", "starting_structure": "a calculated one from the Materials Project"}, "ground_state": {"method": "r²SCAN+rVV10", "program": "our DFT code", "energy_above_hull_meV_per_atom": 0, "magnetic_order": "none"}, "run_times": {"this_property": ["Our DFT code, r²SCAN DFPT permittivity and Born charges with their ground state (8 atoms, 147 k-points, 10×10×10 k-mesh for the density and further k-points of its own for the field's response): 62 s on 16 vCPUs (AMD EPYC).", "pydefect, image-charge correction: 2 s on 4 vCPUs (AMD EPYC).", "Its runs, timed or not, include those on its reference."]}}